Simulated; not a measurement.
{"formula": "Pt4Cu4Au5", "space_group": "I4/m", "property": "optical response and colour of a metal", "method": {"name": "r²SCAN", "program": "dft", "known_error": "In our tests on 21 metals, its reflectance near 633 nm missed the measured one by 4 percentage points in the median, but by 19 to 28 in copper, TiN and AuAl₂, and in an earlier test by 38 in VN."}, "notes": ["The spectrum is that of independent particles, without local fields or spin–orbit coupling. The free electrons' damping isn't calculated, but taken as 0.1 eV. The transitions between bands are smeared by 0.1 eV, and their lifetimes, which would smooth peaks and dips, are left out.", "A reflectance is a flat surface's at normal incidence, and the colour is that of its mirror reflection in daylight. They and ε are means over polarisations. The film is free-standing and has that mean ε, and the sunlight is AM1.5G. The sphere is far smaller than the wavelength, and a value for a range is a mean over photon energy.", "r²SCAN puts the filled d bands of Cu and Au too high, so any transitions from them begin too low, in a true metal by some tenths of an eV.", "The lowest plasmon is taken as the first energy at which ε₁ rises through zero with an ε₂ under 2, or under 5 if that zero is sharp."], "values": {"unscreened_plasma_energy_of_free_electrons_eV": 4.55, "polarisation_of_plasmon_and_onset": "none, as they are those of the mean ε", "lowest_plasmon_eV": null, "interband_onset_eV": null, "reflectance_percent": {"450 nm": 57, "550 nm": 63, "633 nm": 66, "650 nm": 67}, "permittivity_at_633_nm": {"ε1": -11, "ε2": 19}, "interband_ε2": {"0.5 eV": 105, "0.75 eV": 72, "1 eV": 45, "1.25 eV": 34, "1.5 eV": 28, "2 eV": 18, "3 eV": 10, "5 eV": 5.5}, "plasmonic_quality_−ε1/ε2_at_633_nm": 0.59, "colour_CIELAB": {"L*": 83, "a*": 1, "b*": 6, "C*": 6}, "sunlight_absorbed_by_an_opaque_piece_percent": 32, "daylight_through_a_10_nm_film_percent": 25, "width_of_hyperbolic_range_eV": 0.0, "absorption_of_a_small_sphere_in_water_um2_per_um3": {"400 to 700 nm": 18, "700 to 1350 nm": 3.8}, "mean_interband_ε2_from_800_to_2500_nm": 53}, "structure": {"cell": {"a": 9.918, "c": 3.976}, "sites": [["Pt", "8h", 0.0806, 0.384, 0], ["Cu", "8h", 0.1524, 0.766, 0], ["Au", "2a", 0, 0, 0], ["Au", "8h", 0.3047, 0.5498, 0]], "relaxed_in": "r²SCAN", "starting_structure": "a calculated one from the Alexandria database"}, "ground_state": {"method": "r²SCAN", "program": "dft", "energy_above_hull_meV_per_atom": 57, "magnetic_order": "none"}, "notes_on_the_results": {"notes": ["The free electrons' plasma energy is 4.55 eV (4.6 across c and 4.5 along c). The mean ε₁ first rises through zero at 5.69 eV, but with an ε₂ of 4.8 that is too damped to count as a plasmon. With such a loss a zero counts only if its width is under a fifth of its energy, and this one's width is more than that energy. The mean ε has no plasmon up to 24 eV.", "The mean ε₂ of the transitions between bands is already over 1 at 0.3 eV, the lowest energy that is looked at, so no onset is given.", "The absorption of a small sphere of it in water has no strong, clear peak between 0.5 and 5 eV, but rises to 77 μm² per μm³ by 5 eV. The sphere's plasmon needs ε₁ near −3.5 and a small ε₂.", "From 7.89 eV to 8 eV, the highest that is looked at, ε₁ is negative for one polarisation and positive for another. But to count as hyperbolic it has to be larger in size than ε₂ in both, and no such range is 0.05 eV wide. Within that stretch it comes nearest at 7.99 eV, where ε is 0.17 + 3.9i across c and −0.05 + 4.1i along c."]}, "run_times": {"this_property": ["r²SCAN single point with independent-particle optics (13 atoms, 324 k-points, 162-point k-mesh for the optics, 203 bands, k·p interpolation between the k-points): 2.4 min on 4 vCPUs (Intel Xeon)."]}}